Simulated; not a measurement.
{"formula": "Ir2VAl", "space_group": "P4/mmm", "property": "electric field gradients and quadrupole couplings", "method": {"name": "r²SCAN", "program": "dft", "known_error": "These runs use the DFT code's usual PAW data, as the ground state did."}, "notes": ["The gradients are for atoms at rest. Vzz is the tensor's principal value of largest size. A coupling is the size of eQVzz/h, for the isotope's tabulated quadrupole moment Q (Stone, IAEA, INDC(NDS)-0833, 2021).", "Spin–orbit coupling is left out, which can move the gradients at and beside Ir. In our tests it moved some heavy elements' by next to nothing, and Bi's in Bi₂Se₃ by over half.", "The gradients are those of the magnetic state, whose order, uneven filling of the orbitals or slight distortion can give a site a gradient or an asymmetry that the structure's symmetry forbids. Where it makes a site's atoms differ, the largest is given. An NQR line leaves out the hyperfine field of that order, which would split it.", "The remaining notes are on the crystal's structure and ground state.", "r²SCAN can give a metal moments that are too large, or that the real one lacks, and can choose the wrong order."], "caution": "Some of these results are doubtful; see the notes after them.", "values": {"sites": {"Ir": {"Vzz_1e21_V_per_m2": 15.9, "asymmetry": 0.01, "Vzz_axis": "along c", "isotope": "191Ir", "quadrupole_coupling_size_MHz": 313, "highest_NQR_line_MHz": 156}, "V": {"Vzz_1e21_V_per_m2": 0.71, "asymmetry": 0.34, "isotope": "51V", "quadrupole_coupling_size_MHz": 0.895, "highest_NQR_line_MHz": 0.19}, "Al": {"Vzz_1e21_V_per_m2": -0.5, "asymmetry": 0.01, "isotope": "27Al", "quadrupole_coupling_size_MHz": 1.76, "highest_NQR_line_MHz": 0.529}}}, "structure": {"cell": {"a": 2.837, "c": 6.77}, "sites": [["Ir", "2g", 0, 0, 0.2577], ["V", "1c", 0.5, 0.5, 0], ["Al", "1d", 0.5, 0.5, 0.5]], "relaxed_in": "r²SCAN", "starting_structure": "a calculated one from the Alexandria database"}, "ground_state": {"method": "r²SCAN", "program": "dft", "energy_above_hull_meV_per_atom": 10, "magnetic_order": "antiferromagnetic"}, "notes_on_the_results": {"notes": ["By Löwdin's projections in the DFT code, Ir's d orbitals hold 8.07 electrons, and dxy + dx²−y² − (dxz + dyz)/2 − dz² is −0.07, with z along the axis of Vzz. These counts move charge from anions to cations, so they compare only between sites with like neighbours, and to about 0.03 electron. A positive imbalance makes Vzz more positive, but uneven p orbitals, which aren't counted, often outweigh it.", "The gradient at Ir is less sure than the known error says.", "At V and Al, a coarser mesh of k-points may change the gradient by up to a quarter, or by 0.04 × 10²¹ V/m² where it is small.", "The remaining notes are on the crystal's structure and ground state.", "In its magnetic order, a distortion shifts atoms by up to 0.03 Å, which is averaged out in the structure that is given."]}, "run_times": {"this_property": ["r²SCAN single point with electric field gradients (16 atoms, 840 k-points, spin-polarised): 50 s on 16 vCPUs (Intel Xeon).", "r²SCAN single point with electric field gradients on a coarser k-mesh as a check (16 atoms, 360 k-points, spin-polarised): 3.0 min on 4 vCPUs (Intel Xeon).", "r²SCAN single point (16 atoms, 1,152 k-points, spin-polarised): 97 s on 16 vCPUs (AMD EPYC).", "Together these used 51 vCPU-minutes."]}}